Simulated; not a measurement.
{"subject": "2H-MoS₂ with Ti on 2% of the Mo sites (3.7×10²⁰ cm⁻³)", "series": ["Dopants on 2% of the Mo sites of 2H-MoS₂ (3.7×10²⁰ cm⁻³)", "Ti on Mo in 2H-MoS₂"], "host": {"name": "2H-MoS₂", "space_group": "P6_3/mmc", "conventional_vectors_ang": {"a": [3.173, 0.0, 0.0], "b": [-1.587, 2.748, 0.0], "c": [0.0, 0.0, 12.436]}, "about": "Its lattice was relaxed beforehand in our DFT code, with r²SCAN+rVV10. It's the bulk layered crystal, and not a monolayer. Where the cell has several layers, only one holds a dopant.", "conduction_edge_at": "0.53 of the way from Γ to K", "valence_edge_at": "Γ"}, "cell": {"about": "One neutral dopant in a periodic cell with the undoped lattice, so the dopants form an ordered array, all of them substitutional, with no pairs, clusters or compensating defects. It doesn't show whether so much can be dissolved, or how much of it would be active in a real sample. In particular, one neutral dopant can't form a negative DX centre by taking another's electron.", "formula": "Mo49S100Ti", "nearest_dopants_apart_ang": 12.4, "vectors_ang": [[0.0, 0.0, -12.436], [7.933, -13.74, 0.0], [-7.933, -13.74, 0.0]]}, "structure": {"method": "r²SCAN+rVV10 in VASP 6.6.1 (our patched build), on a k-mesh of 3×3×3, through Γ, with our own optimiser. PBEsol first relaxed 6 starts with no symmetry in a cell of 72 atoms: the dopant on its site, with its neighbours moved out or in, with a bond broken in either of two ways, and shaken. r²SCAN+rVV10 then relaxed the lowest few there, each with the symmetry that it nearly had, and the best once more with no symmetry and a bond stretched. The lowest, and up to three others that might be lower at this concentration, were then relaxed in this cell. A form with less symmetry is taken only if it's lower by about 0.03 eV. In r²SCAN+rVV10, a dopant whose valence differs from the replaced atom's began with a moment, and unless one is given lost it, or was lower without it. A hybrid's own relaxation, which wasn't run, might trap a carrier that this leaves free.", "site": "Mo site, beside 6 S", "point_group": "-6m2", "keeps_the_site's_symmetry": true, "dopant's_move_ang": 0.0, "bonds_ang": ["S 2.411", "S 2.411", "S 2.411", "S 2.411", "S 2.411", "S 2.411"], "the_replaced_atom's_bonds_ang": ["S 2.405", "S 2.405", "S 2.405", "S 2.405", "S 2.405", "S 2.405"], "atoms_near_the_dopant_ang": ["Ti 0.000 0.000 0.000", "S 0.000 1.857 1.537", "S 0.000 1.857 -1.537", "S -1.608 -0.929 1.537", "S -1.608 -0.929 -1.537", "S 1.608 -0.929 1.537", "S 1.608 -0.929 -1.537", "Mo -1.613 -2.766 0.000", "Mo 1.589 2.780 0.000", "Mo 1.613 -2.766 0.000", "Mo 3.202 -0.014 0.000", "Mo -1.589 2.780 0.000", "Mo -3.202 -0.014 0.000", "S 0.000 -3.658 1.549", "S 0.000 -3.658 -1.549", "S 3.168 1.829 1.549", "S 3.168 1.829 -1.549", "S -3.168 1.829 1.549", "S -3.168 1.829 -1.549"]}, "lattice_strain": {"method": "r²SCAN+rVV10 in VASP 6.6.1 (our patched build): the doped cell's stress, less the undoped cell's and corrected for the plane waves' cutoff and the forces left on its atoms, over the host's stiffness. This is the strain that would free the cell, to first order, averaged over the dopant's orientations. It includes the free carriers' own effect. The bands below are at the undoped lattice, and the gap's further change is the undoped host's under this strain, in r²SCAN+rVV10.", "known_error": "Against measured lattices, for 17 dopants in Si, Ge, diamond, GaAs, GaSb and two oxides, the median error in the strain over the dopants' density was 0.25 Å³, or 9%, with every sign right, which passed our check. In those oxides, Nb's in SrTiO₃ was 1% too large, and Sn's in In₂O₃ 37% too small. It has no layered host.", "mean_linear_strain_percent": -0.079, "by_axis_percent": {"across c": 0.209, "along c": -0.655}, "linear_strain_over_the_dopants'_density_ang3": -2.14, "gap's_further_change_eV": -0.039}, "bands": {"method": "Each method is a self-consistent run in VASP 6.6.1 (our patched build) on the structure above, with a Gaussian smearing of 0.08 eV and no spin–orbit coupling. Our own script unfolds its orbitals by projecting them on the host's Bloch states. A doped cell's band edge is where most of the weight of the host's edge state has gone, so the dopant's own states may lie in the gap beyond it. Where the dopant splits degenerate states, an edge or valley is the mean of those that fold onto one k-point of the cell. Changes are from the same cell with no dopant, and an edge's own shift is against the mean potential at the cores of the host's atoms beyond the dopant's neighbours. A share on an atom is that of the weight within all the atoms' spheres. Carriers count as free where over half of their orbital (or 35%, if that gives a whole number of them) lies on the host's few states nearest the edge, or nearly all on its nearest dozen, and the edge itself holds some. Two filled orbitals that share one such state evenly count as one. The plane waves reach 330 eV, with the PAW files Mo_sv, S_GW and Ti_sv. The array folds host states near the valence edge onto each other, and the dopant's self-consistent potential mixes them. The scattering potential is the root-mean-square matrix element between those that first become nearly level, about 0.31 eV from the edge and 0.46 Å⁻¹ apart, times the cell's volume. Where a second band is nearly level at the same wavevector, the mean includes the element with it too, which may be zero by symmetry. In the Born approximation the rate of scattering between them goes as its square. It isn't a mobility, and says nothing of scattering between other states. It's left out where the dopant mixes them strongly with further levels.", "known_error": "Which of a dopant's carriers are bound, and its own levels, weren't checked against measurements, and one dopant in a cell can't be a mixture of charge states. Mo on 6.25% of In₂O₃'s In sites has no free electrons here in HSE06, though measured Mo-doped films have 2 to 5×10²⁰ cm⁻³. In our tests on F in ZnO and Al in Si, a cutoff of 620 eV with finer grids moved the meta-GGAs' change of gap, Fermi level and mass by at most 1%. For Al in 54 atoms of Si, a finer k-mesh moved HSE06's by 3%, 1% and under 1%. The array's shape matters. For 147 dopants in two shapes of cell, scaled to one concentration, r²SCAN's change of gap differed by a median of 0.012 eV (28% of it), and for one in ten by over 0.04 eV, or more than its own size.", "r²SCAN, a meta-GGA": {"k_mesh": "3×3×3, through Γ", "spin": "It was run without spin.", "outcome": "The dopant mixes so strongly with the host's valence band that its holes are neither clearly free nor clearly bound, so they are given no number, Fermi level or mass.", "undoped_gap_eV": 1.03, "gap_change_eV": -0.071, "conduction_edge": {"shift_eV": 0.027, "weight_kept_percent": 98, "on_the_dopant_percent": 0.2, "split_between": [{"shift_eV": 0.023, "weight_percent": 89}, {"shift_eV": 0.069, "weight_percent": 8}]}, "valence_edge": {"shift_eV": 0.098, "weight_kept_percent": 87, "on_the_dopant_percent": 3.9, "split_between": [{"shift_eV": -0.434, "weight_percent": 12}, {"shift_eV": 0.098, "weight_percent": 87}]}, "gap_between_the_cell's_filled_and_empty_bands_at_the_k_points_run_eV": 0.171, "next_valleys": [{"band": "conduction", "at": "K", "from_the_edge_when_undoped_eV": 0.064, "change_eV": -0.003}], "scattering_potential_for_holes_eV_ang3": 270.0}, "TASK, a meta-GGA made for band gaps": {"k_mesh": "3×3×3, through Γ", "spin": "It was run without spin.", "outcome": "The dopant mixes so strongly with the host's valence band that its holes are neither clearly free nor clearly bound, so they are given no number, Fermi level or mass.", "undoped_gap_eV": 1.226, "gap_change_eV": -0.087, "conduction_edge": {"shift_eV": 0.025, "weight_kept_percent": 97, "on_the_dopant_percent": 0.2, "split_between": [{"shift_eV": 0.022, "weight_percent": 89}, {"shift_eV": 0.066, "weight_percent": 7}]}, "valence_edge": {"shift_eV": 0.112, "weight_kept_percent": 85, "on_the_dopant_percent": 4.1, "split_between": [{"shift_eV": -0.425, "weight_percent": 14}, {"shift_eV": 0.112, "weight_percent": 85}]}, "gap_between_the_cell's_filled_and_empty_bands_at_the_k_points_run_eV": 0.196, "next_valleys": [{"band": "conduction", "at": "K", "from_the_edge_when_undoped_eV": -0.072, "change_eV": 0.003}], "notes": ["In this method the undoped conduction band has another state 0.07 eV further into the gap than the edge that is followed, and so a narrower gap than is given."]}, "LAK, a meta-GGA made for gaps and bonding": {"k_mesh": "3×3×3, through Γ", "spin": "It was run without spin.", "outcome": "The dopant mixes so strongly with the host's valence band that its holes are neither clearly free nor clearly bound, so they are given no number, Fermi level or mass.", "undoped_gap_eV": 1.08, "gap_change_eV": -0.078, "conduction_edge": {"shift_eV": 0.028, "weight_kept_percent": 97, "on_the_dopant_percent": 0.2, "split_between": [{"shift_eV": 0.024, "weight_percent": 89}, {"shift_eV": 0.07, "weight_percent": 8}]}, "valence_edge": {"shift_eV": 0.106, "weight_kept_percent": 86, "on_the_dopant_percent": 3.9, "split_between": [{"shift_eV": -0.419, "weight_percent": 13}, {"shift_eV": 0.106, "weight_percent": 86}]}, "gap_between_the_cell's_filled_and_empty_bands_at_the_k_points_run_eV": 0.18, "next_valleys": [{"band": "conduction", "at": "K", "from_the_edge_when_undoped_eV": 0.038, "change_eV": -0.001}]}, "no_result": {"HSE06": "It wasn't run in this cell."}, "agreement": "At the undoped lattice the gap narrows in r²SCAN, TASK and LAK."}, "run_times": ["PBEsol relaxation of a doped cell in VASP, 6 runs (72 atoms): 352 to 1,129 s each on 16 vCPUs (AMD EPYC, Intel Xeon).", "r²SCAN+rVV10 relaxation of a doped cell in VASP, 3 runs (72 to 150 atoms): 1,581 to 2,265 s each on 32 vCPUs (AMD EPYC, Intel Xeon).", "r²SCAN bands of the doped cell in VASP (150 atoms): 2,533 s on 32 vCPUs (AMD EPYC).", "r²SCAN bands of the undoped cell in VASP (150 atoms): 2,904 s on 32 vCPUs (AMD EPYC).", "r²SCAN bands of the undoped cell with carriers in a uniform background in VASP (150 atoms): 2,109 s on 32 vCPUs (AMD EPYC).", "TASK bands of the doped cell in VASP (150 atoms): 2,389 s on 32 vCPUs (AMD EPYC).", "TASK bands of the undoped cell in VASP (150 atoms): 1,947 s on 32 vCPUs (AMD EPYC).", "TASK bands of the undoped cell with carriers in a uniform background in VASP (150 atoms): 2,442 s on 32 vCPUs (AMD EPYC).", "LAK bands of the doped cell in VASP (150 atoms): 1,566 s on 32 vCPUs (AMD EPYC).", "LAK bands of the undoped cell in VASP (150 atoms): 1,979 s on 32 vCPUs (AMD EPYC).", "LAK bands of the undoped cell with carriers in a uniform background in VASP (150 atoms): 1,803 s on 32 vCPUs (AMD EPYC).", "r²SCAN+rVV10 stress of the doped cell in VASP (150 atoms): 3,786 s on 32 vCPUs (AMD EPYC).", "r²SCAN+rVV10 stress of the undoped cell in VASP (150 atoms): 3,238 s on 32 vCPUs (AMD EPYC)."]}